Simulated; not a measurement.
{"formula": "MgAgP", "space_group": "F-43m", "property": "phonon spectrum", "method": {"name": "harmonic phonons by finite displacements in r²SCAN", "program": "The DFT code for the forces and phonopy 4.13 for the interpolation, with our own scripts for the force constants and sums", "known_error": "In our tests of r²SCAN on insulators without moments, the highest optical frequency at Γ, without any longitudinal shift, was typically 1.3% from the measured one (91 crystals) and the entropy at 298 K 1.2% (62), with nine in ten within about 6 and 4%, but one soft polar mode was 30% too low."}, "notes": ["The force constants are from frozen waves at 8 distinct wavevectors, on a superlattice that is at least 17 Å across.", "The LO–TO splitting is from Born charges and ε∞ found by perturbation theory with r²SCAN.", "The optical frequencies at Γ are without the shift of the longitudinal modes.", "The sums over the modes are given whether or not the crystal survives to each temperature, and leave out anharmonicity and thermal expansion.", "An instability between the calculated wavevectors could be missed, as could a weak one to a uniform strain.", "The Debye temperature is that of a Debye spectrum with the same mean frequency, and can lie far from the usual one, which rests on the sound waves.", "The dispersion's lines are in the reciprocal axes of the conventional cell, and run from Γ up to the wave that doubles the primitive cell. A point with * is interpolated, which is least sure for the lowest branches, and can make a real mode imaginary. At ζ = 0 the longitudinal modes have their shift for that direction."], "caution": "The crystal's structure or ground state is in some doubt; see the notes after the results.", "values": {"has_imaginary_modes": false, "highest_frequency_cm-1": 328, "optical_frequencies_at_gamma_cm-1": [124, 124, 124, 266, 266, 266], "highest_longitudinal_frequency_at_gamma_cm-1": 328, "frequencies_at_zone_boundary_cm-1": {"L": [55, 55, 78, 148, 148, 251, 271, 271, 299], "X": [62, 62, 69, 154, 154, 259, 283, 283, 285]}, "dispersion_cm-1": {"(ζ, 0, 0)": {"ζ = 0": [0, 0, 0, 124, 124, 131, 266, 266, 328], "ζ = 1/4*": [33, 33, 58, 134, 134, 149, 268, 268, 325], "ζ = 1/2": [50, 50, 78, 152, 152, 193, 272, 272, 318], "ζ = 3/4*": [59, 59, 74, 157, 157, 234, 279, 279, 303], "ζ = 1": [62, 62, 69, 154, 154, 259, 283, 283, 285]}, "(ζ, ζ, 0)": {"ζ = 0": [0, 0, 0, 124, 124, 131, 266, 266, 328], "ζ = 1/4*": [42, 44, 68, 136, 147, 167, 267, 272, 320], "ζ = 1/2": [60, 62, 76, 152, 175, 219, 271, 281, 306], "ζ = 3/4*": [64, 65, 70, 155, 175, 245, 276, 279, 303], "ζ = 1": [62, 62, 69, 154, 154, 259, 283, 283, 285]}, "(ζ, ζ, ζ)": {"ζ = 0": [0, 0, 0, 124, 124, 131, 266, 266, 328], "ζ = 1/8*": [28, 28, 53, 129, 129, 149, 267, 267, 326], "ζ = 1/4": [45, 45, 75, 141, 141, 193, 268, 268, 319], "ζ = 3/8*": [52, 52, 78, 147, 147, 232, 270, 270, 308], "ζ = 1/2": [55, 55, 78, 148, 148, 251, 271, 271, 299]}}, "density_of_states": {"bin_width_cm-1": 20, "percent_of_modes": [0, 1, 9, 23, 0, 0, 1, 12, 10, 1, 2, 6, 2, 17, 7, 9, 1]}, "mean_frequency_cm-1": 176, "mean_frequency_by_element_cm-1": {"Mg": 217, "Ag": 72, "P": 240}, "debye_temperature_of_the_mean_frequency_K": 338, "widest_gap_cm-1": 46, "branch_groups": [{"branches": 3, "range_cm-1": [0, 78], "kinetic_energy_percent": {"Ag": 93}}, {"branches": 3, "range_cm-1": [124, 259], "kinetic_energy_percent": {"Mg": 61, "P": 33}}, {"branches": 3, "range_cm-1": [266, 328], "kinetic_energy_percent": {"P": 63, "Mg": 36}}], "zero_point_energy_meV_per_atom": 32.8, "vibrational_free_energy_meV_per_atom": {"50 K": 32, "100 K": 27, "200 K": 7, "298 K": -24, "600 K": -161, "1000 K": -401}, "vibrational_entropy_J_per_K_mol_atoms": {"50 K": 4.9, "100 K": 12.8, "200 K": 25.6, "298 K": 34.5, "600 K": 51.3, "1000 K": 63.8}, "isochoric_heat_capacity_J_per_K_mol_atoms": {"50 K": 7.9, "100 K": 15.1, "200 K": 21.3, "298 K": 23.2, "600 K": 24.5, "1000 K": 24.8}, "isochoric_specific_heat_at_298_K_J_per_g_K": 0.426, "mean_on_site_force_constant_N_per_m": {"Mg": 73, "Ag": 40, "P": 114}, "rms_displacement_along_one_axis_at_298_K_Å": {"Mg": 0.105, "Ag": 0.131, "P": 0.094}, "rms_displacement_along_one_axis_at_0_K_Å": {"Mg": 0.06, "Ag": 0.049, "P": 0.052}}, "structure": {"cell": {"a": 6.103}, "sites": [["Mg", "4a", 0, 0, 0], ["Ag", "4b", 0.5, 0.5, 0.5], ["P", "4c", 0.25, 0.25, 0.25]], "relaxed_in": "r²SCAN", "starting_structure": "a calculated one from the Alexandria database"}, "ground_state": {"method": "r²SCAN", "program": "dft", "energy_above_hull_meV_per_atom": 73, "magnetic_order": "none"}, "notes_on_the_results": {"notes": ["The zone's boundary is listed only where a wave doubles the cell. The softest mode there has 86% of its kinetic energy on Ag, and moves the atoms mostly across the wavevector. Ag moves furthest.", "The remaining notes are on the crystal's structure and ground state.", "In r²SCAN, a gap as narrow as this crystal's is often half the real one, or less."]}, "run_times": {"this_property": ["r²SCAN single point, 3 runs (3 atoms, 1,024 k-points): 9 to 30 s each on 4 vCPUs (Intel Xeon), summing to 68 s.", "r²SCAN single point, 21 runs: from 12 s (6 atoms, 512 k-points) to 40 s (12 atoms, 256 k-points) on 16 vCPUs (Intel Xeon), summing to 8.0 min.", "r²SCAN DFPT permittivity and Born charges with their ground state (3 atoms, 9×9×9 k-mesh, further k-points of its own for the field's response): 27 s on 4 vCPUs (Intel Xeon).", "phonopy, phonon spectrum and thermal properties from given force constants (3 atoms): 2 s on 4 vCPUs (AMD EPYC).", "phonopy, phonon density of states from given force constants (3 atoms): 2 s on 4 vCPUs (AMD EPYC).", "phonopy, phonon dispersion from given force constants (3 atoms): 2 s on 4 vCPUs (AMD EPYC).", "Together these used 2.2 vCPU-hours."]}}